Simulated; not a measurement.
{"formula": "ZrRh3In2", "space_group": "Cmmm", "property": "optical response and colour of a metal", "method": {"name": "r²SCAN", "program": "dft", "known_error": "In our tests on 21 metals, its reflectance near 633 nm missed the measured one by 4 percentage points in the median, but by 19 to 28 in copper, TiN and AuAl₂, and in an earlier test by 38 in VN."}, "notes": ["The spectrum is that of independent particles, without local fields or spin–orbit coupling. The free electrons' damping isn't calculated, but taken as 0.1 eV. The transitions between bands are smeared by 0.1 eV, and their lifetimes, which would smooth peaks and dips, are left out.", "A reflectance is a flat surface's at normal incidence, and the colour is that of its mirror reflection in daylight. They and ε are means over polarisations. The film is free-standing and has that mean ε, and the sunlight is AM1.5G. The sphere is far smaller than the wavelength, and a value for a range is a mean over photon energy.", "The lowest plasmon is taken as the first energy at which ε₁ rises through zero with an ε₂ under 2, or under 5 if that zero is sharp. The strongest peak of energy loss can lie far higher. Over 8 eV ε₁ often grazes zero, so the plasmon can be many eV wide, and another zero could have counted. Its energy hasn't been tested against measurement."], "values": {"unscreened_plasma_energy_of_free_electrons_eV": 3.34, "least_unscreened_plasma_energy_over_polarisations_eV": 1.57, "polarisation_of_plasmon_and_onset": "along a", "lowest_plasmon_eV": 12.82, "interband_onset_eV": null, "reflectance_percent": {"450 nm": 44, "550 nm": 44, "633 nm": 46, "650 nm": 46}, "permittivity_at_633_nm": {"ε1": 6.4, "ε2": 18}, "interband_ε2": {"0.5 eV": 53, "0.75 eV": 34, "1 eV": 21, "1.25 eV": 19, "1.5 eV": 17, "2 eV": 17, "3 eV": 16, "5 eV": 12}, "colour_CIELAB": {"L*": 73, "a*": 1, "b*": 1, "C*": 1}, "sunlight_absorbed_by_an_opaque_piece_percent": 49, "daylight_through_a_10_nm_film_percent": 27, "width_of_hyperbolic_range_eV": 0.0, "absorption_of_a_small_sphere_in_water_um2_per_um3": {"400 to 700 nm": 12, "700 to 1350 nm": 6.6}, "mean_interband_ε2_from_800_to_2500_nm": 27}, "structure": {"cell": {"a": 4.638, "b": 13.933, "c": 6.253}, "sites": [["Zr", "4i", 0, 0.1618, 0], ["Rh", "4k", 0, 0, 0.2578], ["Rh", "8n", 0, 0.3294, 0.2441], ["In", "2b", 0.5, 0, 0], ["In", "2c", 0.5, 0, 0.5], ["In", "4j", 0, 0.1678, 0.5]], "relaxed_in": "r²SCAN", "starting_structure": "a calculated one from the Alexandria database"}, "ground_state": {"method": "r²SCAN", "program": "dft", "energy_above_hull_meV_per_atom": 26, "magnetic_order": "none"}, "notes_on_the_results": {"notes": ["The free electrons' plasma energy is 3.34 eV (4.2 along a, 3.6 along b and 1.6 along c). The plasmon is given for light polarised along a, where the crystal conducts best. That polarisation's ε₁ first rises through zero at 1.46 eV, but with an ε₂ of 14 that is too damped to count as a plasmon. The lowest zero that is sharp, or has little loss, is the plasmon at 12.82 eV.", "For light polarised along a, the ε₂ of the transitions between bands is already over 1 at 0.3 eV, the lowest energy that is looked at, so no onset is given. A clear window, in which it stays under 1 just above the plasmon, is looked for only where the plasmon lies under 5 eV.", "At 633 nm, by axis, ε is 8.3 + 13i along a, 4.4 + 13i along b and 6.4 + 28i along c. Depending on the polarisation, it reflects 41% along a, 41% along b and 56% along c, a contrast of 15 points.", "The absorption of a small sphere of it in water has no strong, clear peak between 0.5 and 5 eV, but rises to 44 μm² per μm³ by 5 eV. The sphere's plasmon needs ε₁ near −3.5 and a small ε₂.", "From 0.3 eV, the lowest energy that is looked at, to 1.68 eV, ε₁ is negative for one polarisation and positive for another, and that is the widest of several such stretches. But to count as hyperbolic it has to be larger in size than ε₂ in both, and no such range is 0.05 eV wide. Within that stretch it comes nearest at 0.60 eV, where ε is −44 + 42i along a, −32 + 67i along b and 17 + 41i along c."]}, "run_times": {"this_property": ["r²SCAN single point with independent-particle optics (12 atoms, 320 k-points, 80-point k-mesh for the optics, 192 bands, k·p interpolation between the k-points): 2.4 min on 4 vCPUs (AMD EPYC)."]}}